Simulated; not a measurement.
{"formula": "Co3InSn5", "space_group": "C2/m", "property": "orbital make-up of the electronic states", "method": {"name": "r²SCAN, with Löwdin's projections of the states", "program": "our DFT code", "known_error": "In our tests on 61 crystals, our DFT code and VASP agreed within 0.05 eV on a centre and 1 point on a share nine times in ten, but another choice of orbitals often changes a share by 10 to 60% of itself, and typically moves a centre by 0.1 eV, or by 0.3 for an early metal's d and 0.7 for a metal's p."}, "notes": ["Our DFT code projects the states on free atoms' orbitals, made orthogonal by Löwdin's method, and our own script averages over energy, so counts and shares are approximate.", "A shell's centre is the mean energy of the middle 80% of its filled states, over all its element's atoms, and its marks are the means around their 10% and 90% points. Its count includes its share of the bonds, so a formally empty shell has one too.", "Energies are from the Fermi level, and states are counted down to −12 eV, or −17 for In 5s, In 5p, Sn 5s and Sn 5p. A shell may have gaps between its marks, so its centre is a mean and needn't be a level. Weight in a distant band can pull a mark far out, and the centre too.", "Densities of states are of both spins, and are converged to about 5%, except beside narrow peaks and in dips. Those at the Fermi level are averaged over about 0.1 eV, so beside a steep edge they take in its tail.", "The rest of the states lies in shells that aren't named, such as most elements' outer s, or in no orbital, as between the atoms. Most metals' empty p shells aren't projected on, so their neighbours' counts and shares take in part of that weight.", "These states are calculated without spin–orbit coupling, which would split In 5p and Sn 5p.", "The remaining notes are on the crystal's structure and ground state.", "r²SCAN puts the magnetic metals Cr, Fe and Co too low in energy beside many of their compounds, so one that has been made can seem unstable, most of all where that element is among its competing phases. r²SCAN puts grey tin, the reference for Sn, about 0.1 eV per atom too far below white tin, the metal (against the real difference in Mehl et al., arXiv:2010.07168). So a metal's formation energy can be about 0.1 eV too high for each Sn atom, as our fit to measured intermetallics also finds, with a wide scatter. That changes its energy above the hull only where elemental Sn is a competing phase.", "r²SCAN can give a metal moments that are too large, or that the real one lacks, and can choose the wrong order."], "values": {"filled_shells": {"Co 3d": {"electrons_per_atom": 8.0, "centre_eV": -1.96, "lower_mark_eV": -3.4, "upper_mark_eV": -1.0}, "In 5s": {"electrons_per_atom": 1.4, "centre_eV": -5.05, "lower_mark_eV": -8.0, "upper_mark_eV": -2.0}, "In 5p": {"electrons_per_atom": 1.9, "centre_eV": -3.26, "lower_mark_eV": -8.7, "upper_mark_eV": -0.7}, "Sn 5s": {"electrons_per_atom": 1.6, "centre_eV": -7.19, "lower_mark_eV": -9.7, "upper_mark_eV": -3.2}, "Sn 5p": {"electrons_per_atom": 2.5, "centre_eV": -3.05, "lower_mark_eV": -7.3, "upper_mark_eV": -0.9}}, "states_at_the_fermi_level_per_eV_per_atom": 0.15, "mean_states_per_eV_per_atom_in_ranges_from_the_fermi_level": {"−1.5 to 0 eV": 0.85, "−0.3 to 0 eV": 0.18, "0 to 0.3 eV": 0.17, "0 to 1.5 eV": 0.48}, "shares_at_the_fermi_level_percent": {"Sn 5p": 47, "Co 3d": 27, "In 5p": 11, "Sn 5s": 8, "In 5s": 2, "the rest": 4}, "states_at_the_fermi_level_per_eV_per_atom_of_its_element": {"Co 3d": 0.13, "In 5s": 0.032, "In 5p": 0.15, "Sn 5s": 0.023, "Sn 5p": 0.13}}, "structure": {"cell": {"a": 11.085, "b": 8.77, "c": 9.471, "beta": 122.51}, "sites": [["Co", "2a", 0, 0, 0], ["Co", "2c", 0, 0, 0.5], ["Co", "4i", 0.333, 0, 0.8337], ["Co", "4i", 0.3394, 0, 0.334], ["In", "4i", 0.0966, 0, 0.3132], ["Sn", "4g", 0, 0.2822, 0], ["Sn", "4i", 0.2372, 0, 0.022], ["Sn", "4i", 0.4234, 0, 0.6414], ["Sn", "8j", 0.1627, 0.2164, 0.6645]], "relaxed_in": "r²SCAN", "starting_structure": "a calculated one from the Alexandria database"}, "ground_state": {"method": "r²SCAN", "program": "our DFT code", "energy_above_hull_meV_per_atom": 80, "magnetic_order": "ferromagnetic"}, "notes_on_the_results": {"notes": ["Within 1.5 eV of the Fermi level the density of states, per eV and atom and averaged over about 0.1 eV, is highest (1.95) at −1.20 eV. It stays above half of that from −2.93 to −0.98 eV, which reaches beyond those 1.5 eV. Within 1.5 eV of the Fermi level it is lowest (0.15) at the Fermi level."]}, "run_times": {"this_property": ["Our DFT code, r²SCAN single point with density of states (18 atoms, 6×6×6 k-mesh, 11×11×11 k-mesh for the density of states, spin-polarised): 4.4 min on 16 vCPUs (AMD EPYC)."]}}